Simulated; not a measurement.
{"formula": "C4H16I4N2O2Pb", "space_group": "P2_1/c", "property": "refractive index and optical absorption", "method": {"name": "r²SCAN with spin–orbit coupling, by independent particles, with the shift that would give HSE06's gap without the coupling, and without excitons, local fields or phonons", "program": "dft", "known_error": "In our tests it missed 15 measured gaps of compounds of Tl, Pb or Bi by 0.4 eV on average, mostly too low, and eight refractive indices were 4% too high."}, "notes": ["Each transition is smeared by 0.1 eV, which limits how well an onset is placed.", "Local fields would lower the index and the absorption most for light polarised perpendicular to its layers. In our tests on four layered semiconductors, that index less the one within the layers was 0.2 to 0.6 too high, so a large birefringence may be half the real one, and a small one many times too small or of the wrong sign.", "If this is a halide perovskite, its gap with the coupling is far too narrow: in our tests by 0.5 eV with germanium, and in static cubic cells by 1.1 to 2.1 with tin and 1.5 with lead.", "The remaining notes are on the crystal's structure and ground state.", "The gap in r²SCAN+rVV10 is typically 20 to 30% too narrow, by our tests.", "With spin–orbit coupling a gap in r²SCAN+rVV10 is usually too narrow, so it needn't be nearer the real one than the gap without."], "caution": "Some of these results are doubtful; see the notes after them.", "values": {"refractive_index_at_long_wavelengths": 2.1, "electronic_permittivity": 4.43, "refractive_index_at_589_nm": 2.41, "refractive_index_at_589_nm_by_polarisation": {"perpendicular to the bc plane": 2.28, "along c": 2.47, "along b": 2.49}, "birefringence_at_long_wavelengths": 0.078, "birefringence_at_589_nm": 0.218, "abbe_number": null, "onset_of_direct_absorption_at_1_per_μm_eV": 1.67, "onset_above_band_gap_eV": 0.0, "onset_of_direct_absorption_at_10_per_μm_eV": 2.67, "direct_absorption_at_589_nm_per_μm": 3.1, "efficiency_of_an_ideal_solar_cell_0.5_μm_thick_by_direct_absorption_percent": 27.3}, "structure": {"cell": {"a": 10.097, "b": 8.972, "c": 8.88, "beta": 100.34}, "sites": [["N", "4e", 0.2829, 0.0763, 0.4768], ["H", "4e", 0.2064, 0.0097, 0.4215], ["H", "4e", 0.2507, 0.1854, 0.4734], ["H", "4e", 0.2497, 0.0579, 0.7033], ["H", "4e", 0.2617, 0.6973, 0.1034], ["H", "4e", 0.3624, 0.0737, 0.4187], ["H", "4e", 0.3881, 0.6671, 0.2667], ["H", "4e", 0.4189, 0.0928, 0.6832], ["H", "4e", 0.4555, 0.7241, 0.5426], ["Pb", "2a", 0, 0, 0], ["C", "4e", 0.3283, 0.029, 0.639], ["C", "4e", 0.3543, 0.6359, 0.1468], ["O", "4e", 0.4543, 0.6685, 0.0565], ["I", "4e", 0.0237, 0.6998, 0.8058], ["I", "4e", 0.3188, 0.0415, 0.0733]], "relaxed_in": "r²SCAN+rVV10", "starting_structure": "a measured one from the Crystallography Open Database"}, "ground_state": {"method": "r²SCAN+rVV10", "program": "dft", "energy_above_hull_meV_per_atom": 86, "magnetic_order": "none"}, "notes_on_the_results": {"notes": ["Every transition is moved up by 0.27 eV, which without the coupling would make the least direct gap 2.57 eV, as in HSE06. The coupling narrows r²SCAN's least direct gap by 0.89 eV, to 1.41 eV, which the shift makes 1.67 eV. It narrows r²SCAN's band gap by 0.89 eV, and the same change turns the 2.57 eV in HSE06 into 1.67 eV.", "The absorption at 589 nm is rough: near that height above the edge, a sum on this k-mesh without the coupling is up to 30% off the converged absorption. The absorption that is given below without the coupling is the converged one.", "Some polarisation reaches 1 per μm at 1.67 eV, and at 2.03 eV all of them do, a spread of 0.36 eV. The first polarisation lies at 3° from c and the last nearly perpendicular to the bc plane, 89° apart.", "Up to 9 eV, the mean ε₂, smoothed by 0.1 eV, has peaks of 3.2 at 3.3 eV, 2.8 at 4.4 eV and 4.3 at 7.6 eV.", "Light of 589 nm lies above the direct gap, so the index there is the real part of a complex one, which we haven't tested and which can change fast with the wavelength. The mean index rises by 0.1072 from 656 to 486 nm, for an Abbe number of 13.2, which doesn't count, since the crystal absorbs at or near those wavelengths.", "Sunlight (AM1.5G) offers 23.2 mA/cm² above the band gap of 1.67 eV, of which a film 500 nm thick on a mirror, with no reflection at its front, absorbs 21.6. With only the radiative loss of a perfect absorber with that gap, a film's efficiency would be 27.3%.", "Without the coupling, by the same functional and shift, absorption would reach 1 per μm at 2.57 eV, which is at its band gap of 2.57 eV; the spread between polarisations would be 0.66 eV; the index at 589 nm would be 2.19; a film's efficiency would be 10.9%.", "The remaining notes are on the crystal's structure and ground state.", "The ground state's band edges weren't searched for again with spin–orbit coupling, so its gap with that may be too wide."]}, "run_times": {"this_property": ["r²SCAN single point, 2 runs (58 atoms): 11 s (18 k-points) and 25 s (54 k-points) on 16 vCPUs (AMD EPYC).", "r²SCAN single point with band energies, 4 runs (58 atoms, 18 k-points): from 11 s (bands at 10 k-points) to 42 s (bands at 60 k-points) on 16 vCPUs (AMD EPYC), summing to 76 s.", "HSE06 single point with band energies (58 atoms, 12 k-points, bands at 5 k-points): 39 s on 32 vCPUs (AMD EPYC).", "r²SCAN+SOC single point with band energies (58 atoms, 18 k-points, with a search for the band edges over many further k-points): 40 s on 16 vCPUs (AMD EPYC).", "r²SCAN+SOC single point with independent-particle optics (58 atoms, 3×3×3 k-mesh, 6×6×6 k-mesh for the optics, 612 bands): 13 min on 16 vCPUs (AMD EPYC).", "r²SCAN single point with independent-particle optics, 2 runs (58 atoms, 306 bands): 62 s (24 k-points, k·p interpolation between the k-points) and 2.2 min (3×3×3 k-mesh, 6×6×6 k-mesh for the optics) on 16 vCPUs (AMD EPYC).", "Together these used 5.2 vCPU-hours."]}}